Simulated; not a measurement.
{"formula": "In5Pb3", "space_group": "P4/mmm", "property": "orbital make-up of the electronic states", "method": {"name": "r²SCAN, with Löwdin's projections of the states", "program": "our DFT code", "known_error": "In our tests on 61 crystals, our DFT code and VASP agreed within 0.05 eV on a centre and 1 point on a share nine times in ten, but another choice of orbitals often changes a share by 10 to 60% of itself, and typically moves a centre by 0.1 eV, or by 0.3 for an early metal's d and 0.7 for a metal's p."}, "notes": ["Our DFT code projects the states on free atoms' orbitals, made orthogonal by Löwdin's method, and our own script averages over energy, so counts and shares are approximate.", "A shell's centre is the mean energy of the middle 80% of its filled states, over all its element's atoms, and its marks are the means around their 10% and 90% points. Its count includes its share of the bonds, so a formally empty shell has one too.", "Energies are from the Fermi level, and states are counted down to −17 eV. A shell may have gaps between its marks, so its centre is a mean and needn't be a level. Weight in a distant band can pull a mark far out, and the centre too.", "Densities of states are of both spins, and are converged to about 5%, except beside narrow peaks and in dips. Those at the Fermi level are averaged over about 0.1 eV, so beside a steep edge they take in its tail.", "The rest of the states lies in shells that aren't named, such as most elements' outer s, or in no orbital, as between the atoms.", "These states are calculated without spin–orbit coupling, which would split In 5p and Pb 6p."], "structure": {"cell": {"a": 3.482, "c": 18.577}, "sites": [["In", "1a", 0, 0, 0], ["In", "2g", 0, 0, 0.2341], ["In", "2h", 0.5, 0.5, 0.117], ["Pb", "1b", 0, 0, 0.5], ["Pb", "2h", 0.5, 0.5, 0.3624]], "relaxed_in": "r²SCAN", "starting_structure": "a calculated one from the Alexandria database"}, "values": {"filled_shells": {"In 5s": {"electrons_per_atom": 1.3, "centre_eV": -4.48, "lower_mark_eV": -8.3, "upper_mark_eV": -1.0}, "In 5p": {"electrons_per_atom": 1.7, "centre_eV": -3.61, "lower_mark_eV": -8.3, "upper_mark_eV": -0.6}, "Pb 6s": {"electrons_per_atom": 1.8, "centre_eV": -8.16, "lower_mark_eV": -10.5, "upper_mark_eV": -3.3}, "Pb 6p": {"electrons_per_atom": 2.1, "centre_eV": -2.78, "lower_mark_eV": -8.6, "upper_mark_eV": -0.5}}, "states_at_the_fermi_level_per_eV_per_atom": 0.51, "mean_states_per_eV_per_atom_in_ranges_from_the_fermi_level": {"−1.5 to 0 eV": 0.46, "−0.3 to 0 eV": 0.46, "0 to 0.3 eV": 0.48, "0 to 1.5 eV": 0.5}, "shares_at_the_fermi_level_percent": {"In 5p": 40, "Pb 6p": 35, "In 5s": 17, "Pb 6s": 5, "the rest": 3}, "states_at_the_fermi_level_per_eV_per_atom_of_its_element": {"In 5s": 0.14, "In 5p": 0.32, "Pb 6s": 0.066, "Pb 6p": 0.48}}, "ground_state": {"method": "r²SCAN", "program": "our DFT code", "energy_above_hull_meV_per_atom": 20, "magnetic_order": "none"}, "notes_on_the_results": {"notes": ["Within 1.5 eV of the Fermi level the density of states, per eV and atom and averaged over about 0.1 eV, is highest (0.58) at the lower end of that range. Within 1.5 eV of the Fermi level it is lowest (0.39) at −0.80 eV."]}, "run_times": {"this_property": ["Our DFT code, r²SCAN single point with density of states (8 atoms, 300 k-points, 1,444-point k-mesh for the density of states): 17 s on 16 vCPUs (Intel Xeon)."]}}